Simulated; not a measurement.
{"property": "formation energy and charge levels of a defect in a 2D semiconductor or insulator", "host": "monolayer SnSe₂ (1T)", "formula": "SnSe2", "defect": "an adatom of Na", "symbol": "Na_ad", "series": ["Adatoms on monolayer SnSe₂, with what is put in changing", "Monolayers with Na as an adatom, with the host changing"], "method": "Plane-wave PAW DFT in our DFT code, on a free-standing monolayer that repeats only in its plane, with no symmetry and no vibrations. r²SCAN+rVV10 made 88 rough relaxations in a cell of 36 sites at one k-point, from different sites, remade bonds, random moves and net spins, and from the lowest neutral shapes among 120 relaxations in a learned potential. The search had no starts from the learned potential PET-MAD. In 3,051 other cases its starts gave a neutral form over 0.1 eV (4% of a typical gap) below the other first starts' in 1.0%, and such a form of another defect in 2.4%. That test covered only neutral states. r²SCAN+rVV10 relaxed the lowest few at each charge in the main cell of 108 sites at Γ, and HSE06, which has no dispersion here, relaxed the lowest few of those, and each charge's shape at the next. r²SCAN+rVV10 also tried HSE06's lowest. rev-vdW-DF2 relaxed only r²SCAN+rVV10's lowest, or failing that HSE06's. Each of these three functionals has its own lattice, which is held. Forces were brought under 0.025 eV/Å. The charges from −2 to +2 were tried. The screened hybrid is a single point on HSE06's structure. It is r²SCAN with a share of exact exchange that follows the sheet's calculated screening, from 10% at short range to 100% at long range. Spin–orbit coupling is only in the values that name it, which are single points with any moment along the normal. Each listed charge's lowest state in the main cell was tested by our DFT code's search for lower electronic states. A charged cell is corrected to a lone defect by our own form of the dielectric-slab correction (after Komsa and others, Phys. Rev. X 4, 031044), with r²SCAN+rVV10's static polarisabilities and the far atoms' potentials.", "lab_check_and_known_error": "This kind missed its lab check for levels, sites and ionisation energies, and passed it for the type of doping. The levels were measured by tunnelling in Mo and W dichalcogenides on substrates, while these sheets are free, and are themselves uncertain by 0.1 to 0.35 eV. With spin–orbit shifts added, HSE06's one-electron levels missed 21 measured depths by 0.30 eV on average (14% of the gap, against a mark of 10%), mostly by being shallower, and ordered 87% of clearly different pairs rightly. Its charge transition levels missed 12 by 0.29 eV (15%), the screened hybrid's by 0.27 (14%), and both ordered only 55% rightly. HSE06 had the measured type of doping in 24 of 26 cases, and the site, shape or spin in 10 of 14, some of them measured on thicker crystals, and two hosts' ionisation energies missed by 3% on average. Before doubtful measurements were set aside those were 25 of 29, 10 of 15 and, for three hosts, 6%. No formation energy was checked against a measurement. In r²SCAN+rVV10, and mostly in Mo and W dichalcogenides, a cell about twice as large moved formation energies and levels by 0.02 eV on average (under 1% of the mean energy or gap), though a shallow carrier's can move by 0.2. In that functional VASP repeated 49 formation energies to 0.02 eV on average (0.7% of their mean size), and 99 levels to under 0.01 eV (0.3% of the gap). In 59 cases from across this kind, a search with three times the starts found an HSE06 state that was over 0.1 eV lower (4% of a typical gap) at 10 of 195 charges, by up to 0.85 eV, though at none in a Mo or W dichalcogenide.", "definitions": "A defect counts as named while its guests stay near their sites and no other atom leaves its own by most of a bond. Other defects of the same atoms, such as swaps, weren't searched in full. Charge transition levels are thermodynamic, between the lowest shapes and spins found at each charge, and include the weakly screened energy of charging a sheet in vacuum. Of the band gaps, only the screened hybrid's and G₀W₀'s have that energy too, so a level just beyond another method's edge (a negative depth) can be inside a free sheet's gap. The screened hybrid's depths can be a few tenths of an eV too large, as its gap is mostly wider than G₀W₀'s and lacks spin–orbit coupling. A substrate or a dielectric would narrow the gap, and make donors and acceptors shallower. A carrier spreads over the cell if its mean weight on the outer half of the atoms is over 60% of that on all. A charge that is only such a carrier isn't counted, and a method that doesn't hold a charge has no value for its levels. A defect that is positive at mid-gap acts as a donor, and one that is negative as an acceptor, while a neutral one may still be a deep trap. There two charges are given where a level lies within 0.1 eV, and a neutral defect's spread carrier counts as given up. The screening length is 2π times the in-plane polarisability. One-electron levels are Kohn–Sham eigenvalues above that method's valence band, aligned by the far atoms with no charge correction. They're among the ten bands on either side of the last filled one, less those that spread over the cell. Without spin or spin–orbit coupling each holds two electrons. HSE06's solid reservoirs have r²SCAN+rVV10's cells, which are scaled to its own minimum unless they hold layers, chains or molecules. In a limit that is rich in one of the host's elements, the monolayer sets the other's, and no further compound is considered. A method in which the monolayer is unstable against its elements has no such limits. Heights count from the bent sheet, and nearest atoms are in Å from the defect's middle, with z along the normal. Moments are Hirshfeld's. A small v is a vacancy.", "notes": ["At the charge +2, r²SCAN+rVV10 didn't hold a further hole at the defect.", "At the charge -1, r²SCAN+rVV10 didn't hold a further electron at the defect.", "At the charge -2, r²SCAN+rVV10 didn't hold a further electron at the defect."], "host_values": {"lattice_constants_Å": {"HSE06": [3.823], "r²SCAN+rVV10": [3.815], "rev-vdW-DF2": [3.848]}, "bonds_in_HSE06_Å": {"Sn–Se": [2.7]}, "band_gap_eV": {"HSE06": 1.52, "screened hybrid": 2.36, "r²SCAN+rVV10": 1.1, "rev-vdW-DF2": 0.71, "r²SCAN+rVV10 with spin–orbit coupling": 1.08, "G₀W₀ from r²SCAN, on HSE06's structure": 2.19}, "valence_band_from_the_vacuum_eV": {"HSE06": -6.58, "screened hybrid": -7.05, "r²SCAN+rVV10": -6.34, "rev-vdW-DF2": -6.17, "r²SCAN+rVV10 with spin–orbit coupling": -6.29}, "static_screening_length_in_r²SCAN+rVV10_Å": 57.8, "carriers_trapped_by_the_perfect_sheet": {"about": "In the same cells and methods, the sheet with no defect was searched for a pair of holes or of electrons that traps itself, from joined atoms and broken bonds, and in HSE06 for a single carrier, from a few distortions. A positive depth means that they are lower trapped than in the band, and a negative one that the state is metastable. No barrier to trapping was calculated, and none of this was checked against a measurement.", "states": [{"carriers": "two holes", "structure_in_HSE06": "Of the host's atoms, these have drawn together: Se–Se from 3.82 to 2.39 Å. Of the host's atoms, these have drawn apart: Se–Sn from 2.70 to 3.85 Å (×2). The sheet bends by 0.2 Å across the cell.", "transition": "(+2/0)", "above_the_valence_band_eV": {"HSE06": -0.08, "screened hybrid": 0.24, "r²SCAN+rVV10": -0.44}}]}, "formation_energy_eV_per_formula_unit": {"HSE06": -1.22, "r²SCAN+rVV10": -1.11, "rev-vdW-DF2": -0.81}}, "formation_energy_when_neutral_eV": {"caution": "Some of these results are doubtful; see the notes after them.", "from bcc Na": {"HSE06": -1.25, "r²SCAN+rVV10": -1.49, "rev-vdW-DF2": -1.53}, "notes_on_the_results": {"caution": ["A carrier spreads over the cell, so this value depends on the cell's size. In r²SCAN+rVV10 it moves by +0.18 eV from Γ to the zone's boundary."]}}, "energy_released_as_the_free_neutral_atom_joins_the_sheet_eV": {"HSE06": 2.3, "r²SCAN+rVV10": 2.62, "rev-vdW-DF2": 2.54}, "charge_with_the_Fermi_level_at_mid_gap": {"HSE06": "+1", "screened hybrid": "+1", "r²SCAN+rVV10": "+1", "rev-vdW-DF2": "+1"}, "charges_stable_within_the_gap": {"HSE06": [1, 0], "screened hybrid": [1, 0]}, "charge_transition_levels": [{"transition": "(+1/0)", "caution": "Some of these results are doubtful; see the notes after them.", "from_the_vacuum_eV": {"HSE06": -5.42, "screened hybrid": -5.43, "r²SCAN+rVV10": -5.56, "rev-vdW-DF2": -5.78, "r²SCAN+rVV10 with spin–orbit coupling": -5.54}, "above_the_valence_band_eV": {"HSE06": 1.16, "screened hybrid": 1.62, "r²SCAN+rVV10": 0.78, "rev-vdW-DF2": 0.4, "r²SCAN+rVV10 with spin–orbit coupling": 0.75}, "below_the_conduction_band_eV": {"HSE06": 0.36, "screened hybrid": 0.75, "r²SCAN+rVV10": 0.32, "rev-vdW-DF2": 0.31, "r²SCAN+rVV10 with spin–orbit coupling": 0.32}, "notes_on_the_results": {"caution": ["A carrier spreads over the cell, so this is a shallow, band-like level whose depth is mostly set by the cell's size, above all in the screened hybrid. In r²SCAN+rVV10 it moves by +0.18 eV from Γ to the zone's boundary."]}}], "agreement_of_the_methods": "HSE06, r²SCAN+rVV10 and rev-vdW-DF2 agree on the sign of the formation energy from the elements, and span 0.28 eV, or 18% of the largest. HSE06, screened hybrid, r²SCAN+rVV10 and rev-vdW-DF2 agree on its charge at mid-gap. From the vacuum, the 4 functionals' (+1/0) levels span 0.36 eV, or 24% of HSE06's gap.", "states": [{"charge": 1, "method": "HSE06", "net_spin_μB": 0, "structure": "One Na lies 1.96 Å beyond the sheet's outer plane of atoms, in line with a site of Se on the sheet's far side along the normal, with 3 Se at 2.94 Å.", "Bader_charges_e": ["Na +0.90"], "one_electron_levels_in_the_gap_eV": {"HSE06": [], "r²SCAN+rVV10 with spin–orbit coupling": []}, "charge_correction_eV": 0.71, "nearest_atoms": ["Na 0.00 0.00 3.53", "Se -0.01 -2.21 1.59", "Se 1.90 1.10 1.58", "Se -1.92 1.10 1.59", "Sn 1.91 -1.12 0.01", "Sn -1.93 -1.12 0.02", "Sn -0.01 2.21 0.01"], "next_states_found": [{"higher_by_eV": {"HSE06": 0.02}, "net_spin_μB": 0, "structure": "One Na lies 1.99 Å beyond the sheet's outer plane of atoms, in line with a site of Sn along the normal, with 3 Se at 2.96 Å and 1 Sn at 3.62 Å."}]}, {"charge": 0, "method": "HSE06", "net_spin_μB": 1, "structure": "One Na lies 1.89 Å beyond the sheet's outer plane of atoms, in line with a site of Se on the sheet's far side along the normal, with 3 Se at 2.90 Å.", "Bader_charges_e": ["Na +0.88"], "electrons_spread_over_the_cell": 1, "one_electron_levels_in_the_gap_eV": {"HSE06": [], "r²SCAN+rVV10 with spin–orbit coupling": []}, "nearest_atoms": ["Na 0.00 0.00 3.46", "Se -1.91 1.10 1.59", "Se 1.91 1.10 1.58", "Se 0.00 -2.21 1.58", "Sn -0.01 2.22 0.01", "Sn -1.93 -1.11 0.02", "Sn 1.92 -1.11 0.01"], "next_states_found": [{"higher_by_eV": {"HSE06": 0.03}, "net_spin_μB": 1, "structure": "One Na lies 1.88 Å beyond the sheet's outer plane of atoms, in line with a site of Sn along the normal, with 3 Se at 2.90 Å and 1 Sn at 3.54 Å."}]}], "lowest_neutral_shapes_of_the_search": [{"method": "r²SCAN+rVV10, roughly, in the small cell", "above_the_lowest_eV": 0.0, "net_spin_μB": 1, "structure": "One Na lies 1.79 Å beyond the sheet's outer plane of atoms, in line with a site of Sn along the normal, with 3 Se at 2.88 Å and 1 Sn at 3.46 Å."}, {"method": "r²SCAN+rVV10, roughly, in the small cell", "above_the_lowest_eV": 0.01, "net_spin_μB": 1, "structure": "One Na lies 1.87 Å beyond the sheet's outer plane of atoms, in line with a site of Se on the sheet's far side along the normal, with 3 Se at 2.87 Å."}], "run_times": ["r²SCAN+rVV10 single point in our DFT code (36 atoms): 18 s on 4 vCPUs (AMD EPYC).", "r²SCAN+rVV10 rough relaxations of the search, up to eight in turn, in our DFT code, 18 runs (37 atoms): 57 to 6,262 s each on 4 vCPUs (AMD EPYC 9755).", "relaxations with a learned potential, and not DFT (37 atoms): 4 s on one shared H100.", "r²SCAN+rVV10 single point in our DFT code, 4 runs (108 to 109 atoms): 45 to 190 s each on 16 vCPUs (AMD EPYC, AMD EPYC 9755).", "r²SCAN+rVV10 relaxation in our DFT code, 14 runs (109 atoms): 164 to 2,293 s each on 16 vCPUs (AMD EPYC 9755, Intel Xeon 6975P-C).", "HSE06 single point in our DFT code (108 atoms): 14 s on one H200.", "HSE06 relaxation in our DFT code, 4 runs (109 atoms): 13 to 18 s each on one H100.", "HSE06 search for a lower electronic state in our DFT code, 4 runs (109 atoms): 34 to 47 s each on one H100.", "r²SCAN+rVV10 search for a lower electronic state in our DFT code, 4 runs (109 atoms): 309 to 422 s each on 16 vCPUs (AMD EPYC 9755, Intel Xeon 6975P-C).", "screened hybrid single point in our DFT code (108 atoms): 36 s on one H200.", "screened hybrid single point with a search for a lower electronic state in our DFT code, 2 runs (109 atoms): 49 to 126 s each on one H100.", "rev-vdW-DF2 single point in our DFT code (108 atoms): 47 s on 16 vCPUs (AMD EPYC).", "rev-vdW-DF2 relaxation with a search for a lower electronic state in our DFT code, 2 runs (109 atoms): 131 to 234 s each on 16 vCPUs (AMD EPYC 9755, Intel Xeon 6975P-C).", "r²SCAN+rVV10 spin–orbit single point in our DFT code (108 atoms): 14 s on one H200.", "r²SCAN+rVV10 spin–orbit single point with a search for a lower electronic state in our DFT code, 2 runs (109 atoms): 16 to 38 s each on one H100."]}